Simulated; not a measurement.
{"formula": "PdPtBi6", "space_group": "R-3", "property": "relaxed structure and formation energy", "method": {"name": "r²SCAN+rVV10", "program": "dft"}, "notes": ["The hull is built from a list of measured and predicted phases of these elements, in the same method. Most of those were relaxed by a learned potential and then loosely by DFT, which in a few left the potential's cell as it was.", "In our tests the cohesive energies of 22 transition metals missed by 0.4 eV per atom on average, and a compound carries its elements' errors in proportion.", "Without spin–orbit coupling, which lowers free atoms of Tl, Pb, Bi and Po, the cohesive energy is too high.", "The states at the Fermi level are averaged over about 0.1 eV.", "The formation energy is relative to fcc Pd (ferromagnetic in r²SCAN+rVV10, unlike the real metal; the moments lower that metal by about 10 meV per Pd atom), fcc Pt and rhombohedral Bi.", "Our list of phases has no other structure of this formula, so none was compared."], "values": {"formation_energy_eV_per_atom": -0.104, "energy_above_hull_meV_per_atom": 82, "cohesive_energy_eV_per_atom": 3.33, "band_gap_eV": 0.0, "states_at_fermi_level_per_eV_per_atom": 0.5, "unenhanced_sommerfeld_coefficient_mJ_per_K2_per_mol_of_atoms": 1.18, "density_g_per_cm3": 11.77, "volume_Å3_per_atom": 27.43, "magnetic_order": "none", "formation_energy_with_spin_orbit_eV_per_atom": -0.062, "band_gap_with_spin_orbit_eV": 0.0, "states_at_fermi_level_with_spin_orbit_per_eV_per_atom": 0.47, "dimensions_of_bonding": 3, "is_polar": false, "nearest_neighbours_Å": {"Pt–Bi": 2.77, "Pd–Bi": 2.79}, "neighbours": {"Pd": "6 Bi at 2.79 Å [octahedron, angles 79 to 101°]", "Pt": "6 Bi at 2.77 Å [octahedron, angles 85 to 95°]", "Bi": "1 Pt at 2.77 Å, 1 Pd at 2.79 Å (Pt–Bi–Pd 119°) and 1 Bi at 3.18 Å"}, "lowest_mixture_of_other_formulas": [{"formula": "PdBi2", "space_group": "Fm-3m", "share_of_atoms": 0.375, "formation_energy_eV_per_atom": -0.222, "structure_is_from": "Alexandria"}, {"formula": "PtBi2", "space_group": "Pbca", "share_of_atoms": 0.375, "formation_energy_eV_per_atom": -0.274, "structure_is_from": "the Materials Project"}, {"formula": "Bi", "share_of_atoms": 0.25}], "energy_above_that_mixture_meV_per_atom": 82}, "structure": {"cell": {"a": 6.831, "c": 16.29}, "sites": [["Pd", "3a", 0, 0, 0], ["Pt", "3b", 0, 0, 0.5], ["Bi", "18f", 0.0126, 0.2991, 0.2553]], "relaxed_in": "r²SCAN+rVV10", "before_relaxation": {"source": "a calculated one from the Alexandria database", "space_group": "R-3", "cell": {"a": 6.962, "c": 16.099}, "sites": [["Pd", "3a", 0, 0, 0], ["Pt", "3b", 0, 0, 0.5], ["Bi", "18f", 0.0038, 0.2937, 0.2513]]}}, "notes_on_the_results": {"notes": ["DFT reaches this structure both by itself and after a learned potential has taken the relaxation's first steps. No distortion of lower symmetry was looked for, except any that an order of spins or orbitals brings, so the crystal may be unstable against one.", "The values with spin–orbit coupling rest on a further run, with no atom moved. All the others leave it out. In our tests on four compounds of Pb, formation energies lay 0.12 eV per atom below measured enthalpies on average without the coupling, and 0.03 below with it. The coupling's change in the states at the Fermi level is only rough, above all near a band's edge, since its tetrahedra aren't corrected for the bands' curvature.", "The PdBi₂ in the mixture lies 8 meV per atom below a measured form, which is in space group C2/m (COD 9012855).", "No moments survive from a start with parallel spins."], "on_the_method": {"known_error": "On compounds with a large volume per atom in our tests, it missed measured formation enthalpies by 0.06 eV per atom and volumes by 1.7% on average. Its competing phases and elements may have used any of our builds. Put on one zero, their energies agreed within 0.13 meV per atom in nine of ten, but about one magnetic run in fifty ended in another state."}}, "run_times": {"relaxation_and_ground_state": ["The learned potential PET-MAD, first guess at the structure, which DFT may not use (8 atoms): 14 s on 4 vCPUs (AMD EPYC).", "r²SCAN+rVV10 single point, 3 runs (8 atoms): from 14 s (50 k-points, spin-polarised) to 14 s (162 k-points, light settings) on 4 vCPUs (Intel Xeon), summing to 42 s.", "r²SCAN+rVV10 single point, 2 runs (8 atoms): 3 s (162 k-points, spin-polarised, light settings) and 11 s (432 k-points) on 16 vCPUs.", "r²SCAN+rVV10 relaxation (8 atoms, 6×6×6 k-mesh, 8 steps): 18 s on 16 vCPUs (Intel Xeon).", "r²SCAN+rVV10 relaxation (8 atoms, 4×4×4 k-mesh, 7 steps): 32 s on 4 vCPUs (Intel Xeon).", "r²SCAN+rVV10 single point with band energies (8 atoms, 6×6×6 k-mesh, bands at 172 k-points): 16 s on 16 vCPUs (Intel Xeon).", "r²SCAN+rVV10 single point with density of states (8 atoms, 98 k-points, 784-point k-mesh for the density of states): 14 s on 16 vCPUs (Intel Xeon).", "r²SCAN+rVV10+SOC single point with density of states (8 atoms, 98 k-points, 784-point k-mesh for the density of states): 31 s on 16 vCPUs (Intel Xeon).", "Together these used 31 vCPU-minutes."]}}